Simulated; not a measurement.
{"series": "XPS lines: the passivants of one O vacancy (at O122, a vacancy of O) in a stack of amorphous Al₂O₃ on amorphous InGaZnO₄, by the passivant", "what_changes": "the passivant. The atom with the hole differs too, as each member says", "about": "These values are gathered from the members' own records, and the series may have further members that aren't given here. A pair of members is compared in the methods that have both. The methods disagree on it if two put it in opposite orders, each by more than any stated margin, and it's otherwise too close to tell if one is within that margin. Signs are counted likewise. A percentage is null where the mean size is within the margin. Agreement between methods doesn't show that they're right.", "quantities": [{"quantity": "the change that the defect makes in an atom's Al 2p binding energy, in eV, with the defect in charge +1", "methods_and_checks": ["XPS binding energies by ΔSCF in VASP 6.6.1, with plane waves to 420 eV and PAW potentials, in the screened hybrid HSE06, the meta-GGA r²SCAN and the GGA PBEsol, each self-consistent. A binding energy is the total energy with one core electron taken from one atom, less the ground state's, with the atoms held. The valence electrons relax about the hole. The hole is spherical and has no spin, and the other core electrons are frozen, so there are no multiplets, spin–orbit splittings, satellites or widths. The structures were relaxed beforehand in our DFT code's HSE06. The runs have the one k-point (¼, ¼, ¼). The electron leaves the cell, and the hole's periodic images are removed by this study's own solution of Komsa and Pasquarello's model, with the layers' calculated optical permittivities. That leaves a lone hole at its nearest interface, with the thick layer on each side going on for ever, and with any layer of under 8.5 Å between them as it is. No layer has free carriers. The defect has the lowest form that a search found near its site, from starts that were built by rule or proposed by learned potentials. It's named as it was built, and its bonds show what it became. Only a few of the added and near atoms have a hole. Most near ones were picked for a bond to an added atom or for the largest change of their potential in our DFT code, so they aren't typical. Each charge has the spin that a search for lower electronic states found in our DFT code, and keeps it with the hole. Of the charges that stayed at the defect, those given are up to three that HSE06 has lowest as the Fermi level crosses the upper half of the gap of amorphous InGaZnO₄, with the one at its top, and the neutral one of a bare O vacancy. None under −4 was tried, and those over +4 only for some impurities and added protons. The defect's own images are removed by that model too, with static permittivities, and its cell is lined up with the clean stack at the far atoms. Each binding energy is calculated as a difference from the same line in a gas, and put on an absolute scale by the measured Al 2p at 79.33 eV in Al(C₅H₇O₂)₃ (as given in Schaaf, Lawrence Berkeley Laboratory preprint LBL-4176, 1975, on an old scale that is probably about 0.2 eV low). A shift uses no measured value. The valence edge of amorphous InGaZnO₄ is its bulk's, at the layer's middle in the clean stack, in each functional's own bands, and a crystal's includes spin–orbit coupling. Its distance from this cell's last filled level is our DFT code's, with r²SCAN's for PBEsol. A measurement from the Fermi level is higher by that level's height over the edge. Against measurements, this study's HSE06 values (r²SCAN's at metals) were off on average by 0.32 eV (28.4%) in 55 shifts of atoms at interfaces or defects (with the right sign in 50 of the 51 of 0.3 eV or more), 0.33 eV (12.1%) in 16 shifts between layers (with the right sign in 16 of the 16 of 0.3 eV or more) and 0.42 eV (42% of a typical shift of 1 eV) in 38 lines counted from another element's or from a metal's Fermi level. Our marks are 25% with nine right signs in ten for each of the first two groups, and 0.5 eV for the third. By those, the first misses. Without GeO₂'s values, whose miss led us to change Ge's PAW file, the first group was 0.29 eV (26.6%) off, and the first misses. 49 more measured values have no calculated one. A measured peak's assignment to a bonding is itself often inferred, and some were measured on another shell, as Ga's and Ge's 3d. As a test of the frozen core, HSE06's shifts between gas molecules were set against all-electron ΔSCF in PySCF: Al 2p was, on average over 2 shifts, 0.15 eV (12%) off. Each value is one atom's, in one small model, and atoms of one bonding differ by a few tenths of an eV in a glass. The core is frozen but for the hole."], "members": [{"member": "a vacancy of O, with Cl (built at O122), 2.1 Å into the amorphous Al₂O₃ from interface 1: Al183, bonded to the added Cl, with bonds to three O and one Cl", "note": "With the defect in charge +1, 6 bonds beyond the defect's own atoms have formed or broken, so the changes include a rearrangement of the stack.", "HSE06": 0.68, "r²SCAN": 0.66, "PBEsol": 0.61}, {"member": "a vacancy of O, with F (built at O122), 2.3 Å into the amorphous Al₂O₃ from interface 1: Al183, bonded to the added F, with bonds to three O and one F", "HSE06": 0.71, "r²SCAN": 0.69, "PBEsol": 0.64}], "agreement": {"margin": 0.1, "all methods": {"on_each_member's_sign": {"agree": 2, "disagree": 0}, "on_each_pair's_order": {"agree": 0, "disagree": 0, "too_close_to_tell": 1}}, "r²SCAN against HSE06": {"on_each_member's_sign": {"agree": 2, "disagree": 0}, "on_each_pair's_order": {"agree": 0, "disagree": 0, "too_close_to_tell": 1}, "mean_difference": -0.02, "mean_absolute_difference_as_percent_of_the_mean_size": 2.9, "mean_absolute_difference_in_changes_between_members_as_percent_of_their_mean_size": null}, "PBEsol against HSE06": {"on_each_member's_sign": {"agree": 2, "disagree": 0}, "on_each_pair's_order": {"agree": 0, "disagree": 0, "too_close_to_tell": 1}, "mean_difference": -0.07, "mean_absolute_difference_as_percent_of_the_mean_size": 10.1, "mean_absolute_difference_in_changes_between_members_as_percent_of_their_mean_size": null}}}, {"quantity": "the change that the defect makes in an atom's In 3d binding energy, in eV, with the defect in charge +1", "methods_and_checks": ["XPS binding energies by ΔSCF in VASP 6.6.1, with plane waves to 420 eV and PAW potentials, in the screened hybrid HSE06, the meta-GGA r²SCAN and the GGA PBEsol, each self-consistent. A binding energy is the total energy with one core electron taken from one atom, less the ground state's, with the atoms held. The valence electrons relax about the hole. The hole is spherical and has no spin, and the other core electrons are frozen, so there are no multiplets, spin–orbit splittings, satellites or widths. The structures were relaxed beforehand in our DFT code's HSE06. The runs have the one k-point (¼, ¼, ¼). The electron leaves the cell, and the hole's periodic images are removed by this study's own solution of Komsa and Pasquarello's model, with the layers' calculated optical permittivities. That leaves a lone hole at its nearest interface, with the thick layer on each side going on for ever, and with any layer of under 8.5 Å between them as it is. No layer has free carriers. The defect has the lowest form that a search found near its site, from starts that were built by rule or proposed by learned potentials. It's named as it was built, and its bonds show what it became. Only a few of the added and near atoms have a hole. Most near ones were picked for a bond to an added atom or for the largest change of their potential in our DFT code, so they aren't typical. Each charge has the spin that a search for lower electronic states found in our DFT code, and keeps it with the hole. Of the charges that stayed at the defect, those given are up to three that HSE06 has lowest as the Fermi level crosses the upper half of the gap of amorphous InGaZnO₄, with the one at its top, and the neutral one of a bare O vacancy. None under −4 was tried, and those over +4 only for some impurities and added protons. The defect's own images are removed by that model too, with static permittivities, and its cell is lined up with the clean stack at the far atoms. Each binding energy is calculated as a difference from the same line in a gas. A shift uses no measured value. The valence edge of amorphous InGaZnO₄ is its bulk's, at the layer's middle in the clean stack, in each functional's own bands, and a crystal's includes spin–orbit coupling. Its distance from this cell's last filled level is our DFT code's, with r²SCAN's for PBEsol. A measurement from the Fermi level is higher by that level's height over the edge. Against measurements, this study's HSE06 values (r²SCAN's at metals) were off on average by 0.32 eV (28.4%) in 55 shifts of atoms at interfaces or defects (with the right sign in 50 of the 51 of 0.3 eV or more), 0.33 eV (12.1%) in 16 shifts between layers (with the right sign in 16 of the 16 of 0.3 eV or more) and 0.42 eV (42% of a typical shift of 1 eV) in 38 lines counted from another element's or from a metal's Fermi level. Our marks are 25% with nine right signs in ten for each of the first two groups, and 0.5 eV for the third. By those, the first misses. Without GeO₂'s values, whose miss led us to change Ge's PAW file, the first group was 0.29 eV (26.6%) off, and the first misses. 49 more measured values have no calculated one. A measured peak's assignment to a bonding is itself often inferred, and some were measured on another shell, as Ga's and Ge's 3d. Of the shifts in the first two groups, In's 2 were 0.20 eV (41%) off, too small. As a test of the frozen core, HSE06's shifts between gas molecules were set against all-electron ΔSCF in PySCF: In 3d was, in one shift, within 0.01 eV (1%). Each value is one atom's, in one small model, and atoms of one bonding differ by a few tenths of an eV in a glass. The core is frozen but for the hole."], "members": [{"member": "a vacancy of O, with Cl (built at O122), 2.1 Å into the amorphous Al₂O₃ from interface 1: In25, bonded to the added Cl, with bonds to five O and one Cl", "note": "With the defect in charge +1, 6 bonds beyond the defect's own atoms have formed or broken, so the changes include a rearrangement of the stack.", "HSE06": 0.67, "r²SCAN": 0.65, "PBEsol": 0.57}, {"member": "a vacancy of O, with F (built at O122), 2.3 Å into the amorphous Al₂O₃ from interface 1: In25, bonded to the added F, with bonds to four O and one F", "HSE06": 0.45, "r²SCAN": 0.43, "PBEsol": 0.39}], "agreement": {"margin": 0.1, "all methods": {"on_each_member's_sign": {"agree": 2, "disagree": 0}, "on_each_pair's_order": {"agree": 1, "disagree": 0}}, "r²SCAN against HSE06": {"on_each_member's_sign": {"agree": 2, "disagree": 0}, "on_each_pair's_order": {"agree": 1, "disagree": 0}, "mean_difference": -0.02, "mean_absolute_difference_as_percent_of_the_mean_size": 3.6, "mean_absolute_difference_in_changes_between_members_as_percent_of_their_mean_size": 0.0}, "PBEsol against HSE06": {"on_each_member's_sign": {"agree": 2, "disagree": 0}, "on_each_pair's_order": {"agree": 1, "disagree": 0}, "mean_difference": -0.08, "mean_absolute_difference_as_percent_of_the_mean_size": 14.3, "mean_absolute_difference_in_changes_between_members_as_percent_of_their_mean_size": 18.2}}}, {"quantity": "the change that the defect makes in an atom's O 1s binding energy, in eV, with the defect in charge +1", "methods_and_checks": ["XPS binding energies by ΔSCF in VASP 6.6.1, with plane waves to 420 eV and PAW potentials, in the screened hybrid HSE06, the meta-GGA r²SCAN and the GGA PBEsol, each self-consistent. A binding energy is the total energy with one core electron taken from one atom, less the ground state's, with the atoms held. The valence electrons relax about the hole. The hole is spherical and has no spin, and the other core electrons are frozen, so there are no multiplets, spin–orbit splittings, satellites or widths. The structures were relaxed beforehand in our DFT code's HSE06. The runs have the one k-point (¼, ¼, ¼). The electron leaves the cell, and the hole's periodic images are removed by this study's own solution of Komsa and Pasquarello's model, with the layers' calculated optical permittivities. That leaves a lone hole at its nearest interface, with the thick layer on each side going on for ever, and with any layer of under 8.5 Å between them as it is. No layer has free carriers. The defect has the lowest form that a search found near its site, from starts that were built by rule or proposed by learned potentials. It's named as it was built, and its bonds show what it became. Only a few of the added and near atoms have a hole. Most near ones were picked for a bond to an added atom or for the largest change of their potential in our DFT code, so they aren't typical. Each charge has the spin that a search for lower electronic states found in our DFT code, and keeps it with the hole. Of the charges that stayed at the defect, those given are up to three that HSE06 has lowest as the Fermi level crosses the upper half of the gap of amorphous InGaZnO₄, with the one at its top, and the neutral one of a bare O vacancy. None under −4 was tried, and those over +4 only for some impurities and added protons. The defect's own images are removed by that model too, with static permittivities, and its cell is lined up with the clean stack at the far atoms. Each binding energy is calculated as a difference from the same line in a gas, and put on an absolute scale by the measured O 1s at 539.9 eV in H₂O (as given in Huang, J. Chem. Theory Comput., 20, 7990, 2024). A shift uses no measured value. The valence edge of amorphous InGaZnO₄ is its bulk's, at the layer's middle in the clean stack, in each functional's own bands, and a crystal's includes spin–orbit coupling. Its distance from this cell's last filled level is our DFT code's, with r²SCAN's for PBEsol. A measurement from the Fermi level is higher by that level's height over the edge. Against measurements, this study's HSE06 values (r²SCAN's at metals) were off on average by 0.32 eV (28.4%) in 55 shifts of atoms at interfaces or defects (with the right sign in 50 of the 51 of 0.3 eV or more), 0.33 eV (12.1%) in 16 shifts between layers (with the right sign in 16 of the 16 of 0.3 eV or more) and 0.42 eV (42% of a typical shift of 1 eV) in 38 lines counted from another element's or from a metal's Fermi level. Our marks are 25% with nine right signs in ten for each of the first two groups, and 0.5 eV for the third. By those, the first misses. Without GeO₂'s values, whose miss led us to change Ge's PAW file, the first group was 0.29 eV (26.6%) off, and the first misses. 49 more measured values have no calculated one. A measured peak's assignment to a bonding is itself often inferred, and some were measured on another shell, as Ga's and Ge's 3d. Of the shifts in the first two groups, O's 12 were 0.50 eV (32.1%) off. As a test of the frozen core, HSE06's shifts between gas molecules were set against all-electron ΔSCF in PySCF: O 1s was, on average over 15 shifts, 0.02 eV (1%) off. Each value is one atom's, in one small model, and atoms of one bonding differ by a few tenths of an eV in a glass. The core is frozen but for the hole."], "members": [{"member": "a vacancy of O, with Cl (built at O122), 2.1 Å into the amorphous Al₂O₃ from interface 1: O205, 3.0 Å from the defect's centre, with bonds to three Al", "note": "With the defect in charge +1, 6 bonds beyond the defect's own atoms have formed or broken, so the changes include a rearrangement of the stack.", "HSE06": 0.62, "r²SCAN": 0.61, "PBEsol": 0.58}, {"member": "a vacancy of O, with F (built at O122), 2.3 Å into the amorphous Al₂O₃ from interface 1: O225, 2.6 Å from the defect's centre, with bonds to one Al, one Ga and one In", "HSE06": 0.47, "r²SCAN": 0.45, "PBEsol": 0.41}], "agreement": {"margin": 0.1, "all methods": {"on_each_member's_sign": {"agree": 2, "disagree": 0}, "on_each_pair's_order": {"agree": 1, "disagree": 0}}, "r²SCAN against HSE06": {"on_each_member's_sign": {"agree": 2, "disagree": 0}, "on_each_pair's_order": {"agree": 1, "disagree": 0}, "mean_difference": -0.015, "mean_absolute_difference_as_percent_of_the_mean_size": 2.8, "mean_absolute_difference_in_changes_between_members_as_percent_of_their_mean_size": 6.7}, "PBEsol against HSE06": {"on_each_member's_sign": {"agree": 2, "disagree": 0}, "on_each_pair's_order": {"agree": 1, "disagree": 0}, "mean_difference": -0.05, "mean_absolute_difference_as_percent_of_the_mean_size": 9.2, "mean_absolute_difference_in_changes_between_members_as_percent_of_their_mean_size": 13.3}}}]}